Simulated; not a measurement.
{"formula": "TiTa2Se6", "space_group": "C2/m", "property": "one free layer's structure and bands, and the energy to peel it off the crystal", "method": {"name": "r²SCAN+rVV10", "program": "dft", "known_error": "In our tests its exfoliation energies lay within the wide scatter of measurements for three crystals and 35% under the one measurement for a fourth, and of gapless layers only graphene has been compared, whose work function it put 0.3 eV too low."}, "notes": ["The layer's values leave out spin–orbit coupling.", "The shortest contact between the crystal's layers is Se–Se.", "The layer was relaxed with about 14 Å of vacuum between its images, keeping its symmetry, and wasn't tested for distortions or unstable vibrations. Its cell is converged to about 0.3% by its stress, with any steps made between relaxations in fixed cells.", "The space group and the ground state are the bulk crystal's, as are the sizes of the errors in the later notes, though their warnings about the method hold for the layer too."], "caution": "Some of these results are doubtful; see the notes after them.", "values": {"exfoliation_energy_meV_per_Å2": 21.3, "exfoliation_energy_meV_per_atom": 75, "exfoliation_energy_from_a_better_stacking_meV_per_Å2": 23.1, "layer_band_gap_eV": 0.0, "layer_states_at_fermi_level_per_eV_per_atom": 0.45, "layer_work_function_eV": 4.96, "layer_magnetic_order": "none", "layer_thickness_between_outermost_nuclei_Å": 3.23, "layer_strain_when_freed_percent": {"least": 0.0, "greatest": 0.2}, "layer_spacing_in_the_crystal_Å": 6.38, "shortest_contact_between_layers_Å": 3.73}, "structure": {"free_layer": {"layer_group_in_its_standard_setting": "c2/m11", "cell": {"a": 3.504, "b": 9.3, "gamma": 100.86}, "columns": ["element", "x", "y", "height_Å"], "atoms": [["Ti", 0.0, 0.0, 0.0], ["Ta", 0.6652, 0.3304, -0.017], ["Ta", 0.3348, 0.6696, 0.017], ["Se", 0.2228, 0.4456, -1.613], ["Se", 0.8898, 0.7796, -1.593], ["Se", 0.5545, 0.109, -1.578], ["Se", 0.4455, 0.891, 1.578], ["Se", 0.1102, 0.2204, 1.593], ["Se", 0.7772, 0.5544, 1.613]], "relaxed_in": "r²SCAN+rVV10"}, "bulk_crystal": {"cell": {"a": 16.312, "b": 3.503, "c": 7.545, "beta": 109.13}, "sites": [["Ti", "2a", 0, 0, 0], ["Ta", "4i", 0.3347, 0, 0.6671], ["Se", "4i", 0.1656, 0, 0.0813], ["Se", "4i", 0.1665, 0, 0.5873], ["Se", "4i", 0.5001, 0, 0.7528]], "relaxed_in": "r²SCAN+rVV10", "starting_structure": "a calculated one from the Alexandria database"}}, "ground_state": {"method": "r²SCAN+rVV10", "program": "dft", "energy_above_hull_meV_per_atom": 19, "magnetic_order": "none"}, "notes_on_the_results": {"notes": ["By an estimate from runs of rigid layers, the crystal would gain 1.9 meV/Å² by sliding its layers to another stacking."]}, "run_times": {"this_property": ["r²SCAN+rVV10 single point, 12 runs (9 atoms): from 11 s (96 k-points, cell with vacuum) to 60 s (1,056 k-points) on 16 vCPUs, summing to 6.9 min.", "r²SCAN+rVV10 relaxation in a fixed cell, 5 runs (9 atoms, 96 k-points, cell with vacuum): from 13 s to 28 s (both of those: 4 steps) on 16 vCPUs, summing to 1.8 min.", "r²SCAN+rVV10 single point with band energies (9 atoms, 96 k-points, bands at 114 k-points, cell with vacuum): 22 s on 16 vCPUs (Intel Xeon).", "Together these used 2.4 vCPU-hours."]}}